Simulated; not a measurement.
{"formula": "CuIn2AsTe2", "space_group": "I-4m2", "property": "Seebeck coefficient against doping and temperature", "of": {"carriers": "holes"}, "method": {"name": "Boltzmann equation at a constant relaxation time, on HSE06's bands with spin–orbit coupling, as our own script fitted them to its levels and r²SCAN's", "program": "The DFT code and BoltzTraP2 26.3.1", "known_error": "In our tests on five undoped semimetals at 300 K, it had the wrong sign in two, and missed the measured coefficients by 8 to 79 μV/K, while it gave another, Fe₂VAl, a false gap of about 1 eV. In later tests with the DFT code on ScAs and WSi₂, whose bands overlap by over 1 eV, it had the right signs, and missed their small coefficients by up to 7 μV/K. In our tests on 16 doped crystals with gaps under 1 eV in r²SCAN, it missed 66 measured coefficients by 20 μV/K in the median, and nine in ten by under 70. Our checks add no k-points between the lines that a note describes, so a value can occasionally be off by several times what they show, above all where many bands cross near an edge, as in a supercell."}, "notes": ["Each mass is that of one parabolic band with as many holes and the same conductivity or Seebeck coefficient. Those are of the holes alone, and count the undoped crystal's own among them.", "The values without an axis are for grains of all orientations side by side.", "While one sign of carrier conducts, the coefficient depends on how the relaxation time changes with energy, and not on its length. The second set of values has scattering in proportion to the density of states, which in doped crystals missed measurements by more, nearly always falling short, and sometimes had the wrong sign.", "The highest power factor is sought among the dopings of 10¹⁷ to 10²¹ per cm³ that give the coefficient the carriers' own sign, and leave the Fermi level within 0.5 eV of the gap.", "Doping only moves the Fermi level in the static crystal's bands, which is crude at 10²¹ per cm³. Phonon drag and polarons are left out, and whether the crystal can be so doped or so heated isn't calculated.", "The remaining notes are on the crystal's structure and ground state.", "r²SCAN+rVV10 puts Cu's and Ag's filled d levels too high, so such a compound's gap is typically 0.6 to 1.1 eV too narrow, and can close.", "With spin–orbit coupling a gap in r²SCAN+rVV10 is usually too narrow, so it needn't be nearer the real one than the gap without."], "caution": "Some of these results are doubtful; see the notes after them.", "values": {"net_doping_per_cm3": [1e+18, 1e+19, 1e+20, 1e+21], "seebeck_coefficient_microvolt_per_K": {"300 K": [401, 220, 89, 29], "600 K": [481, 329, 161, 56], "900 K": [-11, 371, 215, 85]}, "seebeck_coefficient_with_scattering_by_density_of_states_microvolt_per_K": {"300 K": [298, 134, 43, 1], "600 K": [null, 227, 92, 6], "900 K": [-280, null, 126, 19]}, "seebeck_coefficient_by_axis_microvolt_per_K": {"a": {"300 K": [399, 220, 89, 33], "600 K": [482, 330, 163, 66], "900 K": [-8, 376, 222, 98]}, "c": {"300 K": [null, null, 90, 19], "600 K": [480, 327, 156, 30], "900 K": [-17, 360, 201, 48]}}, "conductivity_over_relaxation_time_1e18_per_ohm_m_s": {"300 K": [null, 0.66, 5.5, 41], "600 K": [0.061, 0.58, 5.2, 40], "900 K": [0.18, 0.53, 4.9, 38]}, "conductivity_over_relaxation_time_by_axis_1e18_per_ohm_m_s": {"a": {"300 K": [0.071, 0.66, 5.5, 44], "600 K": [0.06, 0.57, 5.2, 43], "900 K": [0.18, 0.54, 4.9, 42]}, "c": {"300 K": [null, null, 5.7, 36], "600 K": [0.062, 0.59, 5.3, 33], "900 K": [0.18, 0.53, 4.8, 29]}}, "undoped_seebeck_coefficient_microvolt_per_K": {"300 K": -566, "600 K": -284, "900 K": -191}, "undoped_seebeck_coefficient_with_scattering_by_density_of_states_microvolt_per_K": {"300 K": -744, "600 K": -363, "900 K": -236}, "undoped_seebeck_coefficient_by_axis_microvolt_per_K": {"a": {"300 K": -566, "600 K": -284, "900 K": -190}, "c": {"300 K": null, "600 K": -282, "900 K": -193}}, "undoped_conductivity_over_relaxation_time_1e18_per_ohm_m_s": {"300 K": null, "600 K": 0.033, "900 K": 0.24}, "undoped_conductivity_over_relaxation_time_by_axis_1e18_per_ohm_m_s": {"a": {"300 K": 0.00016, "600 K": 0.033, "900 K": 0.24}, "c": {"300 K": null, "600 K": 0.033, "900 K": 0.24}}, "undoped_carriers_of_each_sign_per_cm3": {"300 K": 280000000000000.0, "600 K": 7.4e+16, "900 K": 6.8e+17}, "fermi_level_below_the_valence_band_top_eV": {"300 K": [-0.05, 0.02, 0.13, 0.43], "600 K": [-0.17, -0.05, 0.11, 0.42], "900 K": [-0.3, -0.14, 0.07, 0.4]}, "conductivity_mass_in_electron_masses": {"300 K": [null, 0.42, 0.51, 0.68], "600 K": [0.48, 0.49, 0.54, 0.71], "900 K": [0.54, 0.54, 0.58, 0.75]}, "seebeck_mass_in_electron_masses": {"300 K": [0.49, 0.53, 0.68, 0.97], "600 K": [0.63, 0.64, 0.73, 0.96], "900 K": [0.73, 0.73, 0.78, 0.99]}, "highest_power_factor_over_relaxation_time_1e10_W_per_m_K2_s": {"300 K": null, "600 K": 15, "900 K": 29}, "doping_at_that_power_factor_per_cm3": {"300 K": null, "600 K": 3e+20, "900 K": 5e+20}, "seebeck_coefficient_at_that_power_factor_microvolt_per_K": {"300 K": null, "600 K": 101, "900 K": 118}, "with_a_coefficient_of_at_least_100_microvolt_per_K": {"highest_power_factor_over_relaxation_time_1e10_W_per_m_K2_s": {"300 K": null}, "doping_at_that_power_factor_per_cm3": {"300 K": null}, "seebeck_coefficient_at_that_power_factor_microvolt_per_K": {"300 K": null}}, "gap_of_these_bands_eV": 0.44}, "structure": {"cell": {"a": 4.356, "c": 18.507}, "sites": [["Cu", "2a", 0, 0, 0], ["In", "4e", 0, 0, 0.3309], ["As", "2c", 0, 0.5, 0.25], ["Te", "4f", 0, 0.5, 0.5735]], "relaxed_in": "r²SCAN+rVV10", "starting_structure": "a calculated one, made by putting other elements into a structure from the Materials Project or the Crystallography Open Database and relaxing it with the learned potential PET-OMat"}, "ground_state": {"method": "r²SCAN+rVV10", "program": "dft", "energy_above_hull_meV_per_atom": 2, "magnetic_order": "none"}, "notes_on_the_results": {"notes": ["The bands are r²SCAN's, corrected by a fit to HSE06's own levels at 44 k-points. Near the edges the fit misses a point that is left out of it by about 8 meV, on average.", "The bands have a gap of 0.44 eV, against a gap of 0.02 eV in r²SCAN with spin–orbit coupling. HSE06 was made self-consistent on a thin k-mesh, which can widen a narrow gap by about 0.05 eV.", "Within 0.3 eV of their top, the valence bands have maxima at Γ (one valley) and at Γ (one valley, 0.05 eV lower).", "The sums count the calculated bands' states within 1.2 eV of the band edges, with BoltzTraP2's limit on the Fermi function's argument (fd._FD_XMAX) set to 60. For the second set, our script finds the mean squared velocity at each energy in bins of 0.005 meV, on up to eight randomly shifted k-meshes.", "BoltzTraP2 interpolated the bands from 346 k-points that symmetry leaves distinct, and misses further points near the edges by about 4 meV. The crystal's lattice planes lie up to 9.3 Å apart, so each k-point near a band edge was put on a line of 12 across the zone, at right angles to those planes. As a check, the sums were repeated with lines of half as many, and with a Fourier series that is smoother from one line to the next, each time with other random shifts. That changes the given tables of Seebeck coefficients and conductivities by 5% or less, with a coefficient's size taken as at least 86 μV/K and at most 500. Any that it changes by over 5%, or doesn't give, is null, as is an axis's coefficient wherever its conductivity is. So is any mass or power factor that rests on one, or itself changes by over 10%, or whose best doping isn't settled.", "The undoped crystal's own electrons and holes change the coefficient by 10 μV/K or more up to 10¹⁸ per cm³ at 600 K and up to 10¹⁹ at 900 K, and the second set's often at heavier doping and lower temperature too. Those values, of which some even have their sign reversed, hang on the gap, and on giving electrons and holes the same relaxation time.", "The undoped values hang on the gap, and the coefficient above all on the assumption that electrons and holes have the same relaxation time. At 300 and 600 K they hold only for a perfect crystal, since a real one's defects can outnumber so few carriers."]}, "run_times": {"this_property": ["r²SCAN single point, 2 runs (6 atoms): 3 s (64 k-points) and 7 s (243 k-points) on 4 vCPUs (AMD EPYC 9R45).", "r²SCAN single point with band energies, 3 runs (6 atoms, 147 k-points): from 6 s (bands at 3 k-points) to 12 s (bands at 65 k-points) on 4 vCPUs, summing to 25 s.", "r²SCAN+SOC single point with band energies, 5 runs (6 atoms, 100 k-points): from 11 s (bands at 30 k-points) to 34 s (bands at 116 k-points) on 16 vCPUs, summing to 1.9 min.", "r²SCAN+SOC single point with band energies, 3 runs (6 atoms, 100 k-points): from 17 s (bands at 6 k-points) to 29 s (bands at 13 k-points) on 4 vCPUs (AMD EPYC), summing to 73 s.", "Gaussian-process model of a hybrid's correction to the bands, 3 runs: 1 to 2 s each on 4 vCPUs (AMD EPYC), summing to 5 s.", "HSE06+SOC single point with band energies, 2 runs (6 atoms, 25 k-points, light settings): 2.5 min (bands at 17 k-points) and 3.1 min (bands at 21 k-points) on 16 vCPUs (AMD EPYC).", "BoltzTraP2, band interpolation and Boltzmann transport, 3 runs (6 atoms, 8 bands): from 12 s to 19 s (both of those: 346 irreducible k-points) on 4 vCPUs (Intel Xeon), summing to 48 s.", "BoltzTraP2, band interpolation and search for valleys (6 atoms, 8 bands, 120 irreducible k-points): 8 s on 4 vCPUs (Intel Xeon).", "Together these used 2.2 vCPU-hours."]}}